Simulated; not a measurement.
{"formula": "Na5Zr2F13", "space_group": "C2/m", "property": "effective masses", "method": {"name": "r²SCAN without spin–orbit coupling or phonons, as the bare bands' conductivity masses, averaged over each edge's carriers at 300 K", "program": "The DFT code and BoltzTraP2 26.3.1"}, "notes": ["A carrier's mass is the harmonic mean over directions.", "The distance to the next band is the least at one k-point, among the states within 0.1 eV of the edge.", "Values are capped at 50 mₑ. A heavier mass is only rough, and the interpolation's noise can make it far too light.", "Coordinates of k are in the reciprocal axes of the conventional cell.", "The remaining notes are on the crystal's structure and ground state.", "The gap of a halide in r²SCAN is typically 25 to 35% too narrow, by our tests."], "caution": "Some of these results are doubtful; see the notes after them.", "structure": {"cell": {"a": 11.559, "b": 5.485, "c": 8.403, "beta": 97.22}, "sites": [["Na", "2a", 0, 0, 0], ["Na", "4i", 0.1642, 0, 0.4278], ["Na", "4i", 0.2778, 0, 0.8454], ["Zr", "4i", 0.4266, 0, 0.255], ["F", "2d", 0, 0.5, 0.5], ["F", "8j", 0.0623, 0.261, 0.249], ["F", "8j", 0.134, 0.2729, 0.9312], ["F", "8j", 0.1821, 0.2616, 0.6431]], "relaxed_in": "r²SCAN", "starting_structure": "a calculated one from the Materials Project"}, "values": {"electron_mass_mₑ": 5.5, "electron_masses_by_direction_mₑ": {"along c": 2.5, "along b": 7.7, "normal to the bc plane": "over 50"}, "electron_density_of_states_mass_mₑ": 6.6, "effective_density_of_conduction_states_at_300_K_per_cm3": 4.2e+20, "conduction_bottom_at": "Γ", "distance_to_the_next_conduction_band_eV": 0.09, "hole_mass_mₑ": 6.3, "hole_masses_by_direction_mₑ": {"along b": 2.3, "at 9° from c": 47, "at 9° from the normal to the bc plane": "over 50"}, "hole_density_of_states_mass_mₑ": 15, "effective_density_of_valence_states_at_300_K_per_cm3": 1.5e+21, "valence_top_at": "zone-boundary point k = (1, 0, −0.5)", "distance_to_the_next_valence_band_eV": 0.0}, "ground_state": {"method": "r²SCAN", "program": "dft", "energy_above_hull_meV_per_atom": 0, "magnetic_order": "none"}, "notes_on_the_results": {"notes": ["Electrons, whose edge lies at Γ: 2.51 mₑ along c, 7.72 along b and 51 normal to the bc plane, with a harmonic mean of 5.48. Their density-of-states mass, with all bands and valleys, is 6.57 mₑ. At the edge's own wavevector, the next band lies 0.18 eV higher. Among the states within 0.1 eV of the edge, that vertical distance falls to about 0.09 eV.", "Holes, whose edge lies at the zone-boundary point k = (1, 0, −0.5): 2.28 mₑ along b, 47.1 at 9° from c and 68 at 9° from the normal to the bc plane, with a harmonic mean of 6.31. Their density-of-states mass, with all bands and valleys, is 15.0 mₑ. Two bands meet at the edge.", "The remaining notes are on the crystal's structure and ground state.", "Learned potentials relaxed some other structures of this formula and put them higher, and DFT didn't calculate them, so one may still be lower."], "on_the_method": {"known_error": "We have no test on bands as narrow as its electrons' and holes', whose masses depend strongly on the functional, and whose real carriers often hop as small polarons."}}, "run_times": {"this_property": ["r²SCAN single point with band energies, 4 runs (20 atoms, 36 k-points): from 6 s (bands at 58 k-points) to 22 s (bands at 295 k-points) on 16 vCPUs (AMD EPYC), summing to 70 s.", "r²SCAN single point with band energies, 2 runs (20 atoms, 36 k-points): 10 s (bands at 1 k-point) and 11 s (bands at 14 k-points) on 4 vCPUs (AMD EPYC).", "BoltzTraP2, band interpolation and Boltzmann transport (20 atoms, 13 bands, 327 irreducible k-points): 8 s on 4 vCPUs (AMD EPYC).", "Together these used 21 vCPU-minutes."]}}